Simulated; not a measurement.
{"formula": "ScRhSi2", "space_group": "Pnma", "property": "Bader charges", "method": {"name": "r²SCAN, with Bader's analysis of the density", "program": "our DFT code", "known_error": "In our tests on over 100 crystals, our DFT code's and VASP's mean charges of an element differed by 0.01 e in the median, and by about 0.3 e at most, in perchlorates, where our DFT code's match a calculation with all the electrons."}, "notes": ["Sites are numbered by element in the order of the structure's list, and are given only where an element's atoms differ by 0.05 e or more.", "A Bader charge is not an oxidation state: in a salt it's usually smaller, and in an alloy it also counts how the atoms share the space.", "Our own script averages the atoms' charges, and gives any maximum of the density on a bond between two like atoms of a non-metal or metalloid to those atoms.", "Electrons between the atoms, as in an electride, count as an atom's unless the density has a maximum there."], "structure": {"cell": {"a": 6.308, "b": 4.025, "c": 9.52}, "sites": [["Sc", "4c", 0.2391, 0.25, 0.3179], ["Rh", "4c", 0.0837, 0.25, 0.5991], ["Si", "4c", 0.2324, 0.25, 0.0284], ["Si", "4c", 0.4556, 0.25, 0.6579]], "relaxed_in": "r²SCAN", "starting_structure": "a measured one from the Crystallography Open Database"}, "values": {"mean_charges_e": {"Sc": 1.56, "Rh": -1.26, "Si": -0.15}, "charges_of_unlike_sites_e": {"Si1": 0.0, "Si2": -0.31}, "mean_basin_volumes_Å3": {"Sc": 10.4, "Rh": 19.1, "Si": 15.5}}, "ground_state": {"method": "r²SCAN", "program": "our DFT code", "energy_above_hull_meV_per_atom": 0, "magnetic_order": "none"}, "run_times": {"this_property": ["Our DFT code, r²SCAN single point with Bader charges (16 atoms, 360 k-points): 18 s on 16 vCPUs (Intel Xeon)."]}}